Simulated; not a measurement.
{"defect": "a dangling bond on Si, backed by two O and one Si", "passivant": "NH₂", "place": "1.4 Å into the amorphous SiO₂ from interface 1, strained Si₀.₇₅Ge₀.₂₅(110) under SiO₂", "stack": "SiO₂ on strained Si₀.₇₅Ge₀.₂₅(110)", "series": ["one dangling bond's passivants (at H123, a dangling bond on Si, backed by two O and one Si) in a stack of SiO₂ on strained Si₀.₇₅Ge₀.₂₅(110), by the passivant", "NH₂ on the dangling bonds in a stack of SiO₂ on strained Si₀.₇₅Ge₀.₂₅(110)", "NH₂, at the dangling bond that H123 leaves in a stack of SiO₂ on Si(110), and in stacks of the same bonding, by the channel's share of Ge"], "model": "The clean cell has 231 atoms and is 10.9 × 11.5 Å in the plane. It repeats 19 Å of Si₀.₇₅Ge₀.₂₅ and 12 Å of amorphous SiO₂, with no vacuum. In the plane the Si₀.₇₅Ge₀.₂₅ has r²SCAN's lattice constant of Si (a = 5.444 Å). The alloy has its share of Ge in each plane, at random, but its atoms that bond to the film's anions are all Si, and so are those that bear H. Its band edges are those of a 16-atom cell, which in r²SCAN lay within 0.06 eV (about 10% of the gap) of the mean of six random 64-atom ones. The film is one small, fully bonded network of about 2.3 g/cm³, which stands in for the glass. The channel's atoms with one, two and three bonds to O number 10, 1 and 0 at interface 1, and 10, 0 and 0 at interface 2. The cell has the bonds of a model of SiO₂ on Si(110). That is one of 48 networks that were annealed by switching bonds under a model of springs, with six H atoms on chosen sorts of site. The learned potential PET-MAD relaxed the lowest, and r²SCAN chose among eight for a low energy, a clean gap, a small field in the channel and a usual density. The cell was aged until 47 anneals and pushes with PET-MAD proposed nothing that r²SCAN put 0.01 eV lower. r²SCAN then relaxed its atoms and its period. A real interface has many local structures, and this is only one.", "method": "Plane-wave PAW DFT in our DFT code, with waves that fade out about a cutoff of 510 eV and end at 561, the one k-point (¼, ¼, ¼) and 0.01 eV of Gaussian smearing. The meta-GGA r²SCAN and the screened hybrid HSE06 each relaxed all the atoms, at a fixed lattice. The learned potential PET-MAD, which knows no charge, relaxed 12 starts of the bare defect and 62 with the passivant, and proposed their forms. Rough neutral single points, and then the relaxed states' orbitals, suggested which charges could be stable with the Fermi level between about -1.6 and 2.5 eV on HSE06's scale below. No charge past ±4 was tried, nor past ±2 in a cell that differs from the clean one only by an O atom or an added H. r²SCAN relaxed the likeliest forms, and any that were built by rule, with the charge +1, 0 or −1 when bare and 0 with the passivant. In each charge that the passivated one held, it also relaxed any new form among the lowest two that another learned potential found from those forms and 32 or more distortions. For the passivated defect that search had two rounds, whose starts and forms are counted together, repeats included. The second had more and other distortions, and handed up to twice as many forms to r²SCAN. HSE06 relaxed the lowest of them, and further starts. Each charge's lowest state was then solved again with a free spin and a search for lower electronic states. A charge counts only if it stays at the defect, and its periodic images are removed by this study's own solution of Komsa and Pasquarello's model for layered dielectrics. The single points are only of the charges that HSE06 holds. So small a cell can't show a shallow level. A layer's band edges are calculated apart, in the same functional on a k-mesh, and lined up by the potential at its inner atoms. They are the bulk material's, and lack a thin layer's confinement, though a monolayer's are those of the lone sheet. A crystal's have r²SCAN's shift from spin–orbit coupling, which nothing else has, and a glass's lie in the tails of its bands. No energy has vibrations or temperature.", "known_errors": "Against 10 measured activation energies of H₂'s reaction with dangling bonds and of the H's loss, with zero-point terms, HSE06 was 0.35 eV off on average (16% of their size). That missed our marks, but beat predicting no change between like cases. The others' mean misses were: HISS 0.36 eV (17%), r²SCAN 0.39 eV (18%). At the Si and Ge of a channel, its barriers counted from H₂ in the gas were on average 0.33 eV too low (21%), and its energies to free an H atom 0.48 eV too high (18%). Some of the measured barriers count from H₂ dissolved in the oxide, which could move that first error by 0.1 eV (6%) either way. Those are all in Si, SiGe, SiC or SiO₂, and no other material's, passivant's or step's energy was checked. r²SCAN's anharmonic X–H stretches were on average 2.6% from 12 measured ones, some of them on free surfaces. That failed our check, as it did no better between like cases than predicting no change. Against 10 measured levels of dangling bonds at Si and SiC under SiO₂, HSE06 was 0.58 eV off on average (28% of the gap). That failed our check, as it did no better between like cases than predicting no change. On Si its +1/0 levels were on average 0.31 eV too low (28%), and its 0/−1 levels 0.13 eV too high (12%). On SiC those of a C adatom over a second-layer C, which may not be the measured centre, were 2.01 eV too high (62%). Against 46 measured levels of main-group defects in bulk crystals, placed in the middle of such stacks' channels, HSE06 gave a value for 43, and was 0.13 eV off on average (7% of the gap). That missed our marks, but beat predicting no change between like cases. Against 24 measured levels of transition metals placed likewise, HSE06 was 0.18 eV off on average (13% of the gap). That passed our check. Against 9 measured levels in insulators, which are less surely assigned, HSE06 gave a value for 7, and was 0.54 eV off on average (8% of the insulator's calculated gap), mostly too low. That missed our marks, but beat predicting no change between like cases. Against 36 measured valence offsets at insulators, HSE06 was 0.73 eV off on average (36% of their size), mostly too low. That missed our marks, but beat predicting no change between like cases. HSE06's isotropic hyperfine couplings were a median of 22% from 9 measured ones. That missed our marks, but beat predicting no change between like cases. A 4×4 k-mesh moved r²SCAN's formation energies of seven defects by up to 0.03 eV (about 1%) in a stack on Si that is 12 Å wide, and a Si vacancy's by 0.18 eV (about 5%) in one of 11 Å. The search for forms had one round unless the method says two, and it can miss a lower one, above all in a glass. After one round, a harder search put some charge over 0.1 eV lower in r²SCAN in 18 of 70 random defects, by 0.55 eV on average (19% of those formation energies) and up to 1.3. After two, a third round did so in 8 of 50 others, by 0.47 eV on average (23% of those formation energies) and up to 1.0. A state with fewer than two unpaired electrons had our DFT code's light search for lower electronic states, and its standard one lowered none of 180 such states. In 139 defects, VASP's r²SCAN levels on the same structures differed by 0.02 eV on average (0.8% of the first layer's HSE06 gap). In 73 cases drawn at random, a wider search from another seed found a passivated form over 0.1 eV lower in r²SCAN for 21, by up to 3.44 eV (74% of its binding energy). In 69 cases, VASP's r²SCAN binding energy on the same structures differed by 0.03 eV on average (0.5%).", "notes": ["The stack was built round an H atom at this site, so a larger passivant may have less room than one that was there as the insulator grew.", "In each charge the search preferred forms in which the passivant stays as a cap on that atom. One with other bonds can be lower.", "Bare: The defect may have further levels in its own layer's wider gap, since a charge whose orbital lies in the bands of Si₀.₇₅Ge₀.₂₅ can't be kept on it here.", "Bare: At a level outside the gap of Si₀.₇₅Ge₀.₂₅, one of the two charges would in time give its carrier to those bands. It stays at the defect here, since this thin cell's gap is wider or its own atoms hold it.", "With the passivant: No other charge was run, as no form had an orbital at the defect that could take one in that range. This cell can't show a shallow level.", "With the passivant: The defect may have further levels in its own layer's wider gap, since a charge whose orbital lies in the bands of Si₀.₇₅Ge₀.₂₅ can't be kept on it here."], "conventions": "Edges, levels and orbitals count from each functional's own valence edge of Si₀.₇₅Ge₀.₂₅, where that layer comes nearest to the bare defect. A built-in field makes that edge vary with depth, which moves any energy that changes the charge. A binding energy is what it takes to remove the passivant, and a reaction energy is negative where passivation gives energy off. An energy at an edge or at mid-gap has the Fermi level there in Si₀.₇₅Ge₀.₂₅, and each defect in its lowest held charge. Atoms keep their numbers in the clean stack, added ones follow those, and z runs across the layers. Each near atom is at its periodic image nearest the defect, so a bond may cross the cell's edge. An IAO charge is an atom's charge in our DFT code's intrinsic atomic orbitals.", "band_edges_eV": {"HSE06": {"Si₀.₇₅Ge₀.₂₅": {"valence": 0.0, "conduction": 0.9}, "amorphous SiO₂": {"valence": -3.81, "conduction": 3.66}}, "HISS": {"Si₀.₇₅Ge₀.₂₅": {"valence": 0.0, "conduction": 1.16}, "amorphous SiO₂": {"valence": -4.32, "conduction": 4.22}}, "TASK": {"Si₀.₇₅Ge₀.₂₅": {"valence": 0.0, "conduction": 0.82}, "amorphous SiO₂": {"valence": -3.56, "conduction": 4.94}}, "r²SCAN": {"Si₀.₇₅Ge₀.₂₅": {"valence": 0.0, "conduction": 0.55}, "amorphous SiO₂": {"valence": -3.21, "conduction": 3.16}}, "G₀W₀ from HSE06, in the bulk crystal, on HSE06's scale, with no like correction to the defect's levels": {"known_error": "G₀W₀'s edges aren't shown to be better than the hybrids'. It has no vertex terms or vibrations, its gap of Si is 1.41 eV, or 26% over the 1.12 measured at room temperature, and a start from r²SCAN made seven crystals' gaps 6 to 15% narrower.", "Si₀.₇₅Ge₀.₂₅": {"valence": -0.55, "conduction": 0.61}}}, "binding_energy_eV": {"against a free NH₂ radical": {"with both in charge 0": {"HSE06": 4.32, "HISS": 4.46, "r²SCAN": 4.4}, "at the valence edge": {"HSE06": 3.98, "HISS": 3.98, "r²SCAN": 4.35}, "at mid-gap": {"HSE06": 4.32, "HISS": 4.46, "r²SCAN": 4.4}, "at the conduction edge": {"HSE06": 4.32, "HISS": 4.46, "r²SCAN": 4.4}}}, "reaction_energy_at_mid-gap_eV": {"exchanging atoms with N₂ molecules and H₂ molecules": {"HSE06": -2.84, "HISS": -3.11, "r²SCAN": -2.91}, "from NH₃, giving off 1/2 H₂": {"HSE06": -1.73, "HISS": -1.88, "r²SCAN": -1.92}}, "effect on the gap of Si₀.₇₅Ge₀.₂₅": {"bare, it has a deep level in the gap; with the passivant, it is neutral across the gap": ["HSE06", "HISS", "r²SCAN"]}, "lowest_held_charges_as_the_Fermi_level_rises_through_that_gap": {"bare": {"HSE06": ["+1", "0"], "HISS": ["+1", "0"], "TASK": ["0"], "r²SCAN": ["+1", "0"]}, "passivated": {"HSE06": ["0"], "HISS": ["0"], "r²SCAN": ["0"]}}, "charge_transition_levels_eV": {"bare": {"+1/0": {"HSE06": 0.35, "HISS": 0.49, "TASK": -0.01, "r²SCAN": 0.05}, "0/−1": {"HSE06": 1.23, "HISS": 1.6, "TASK": 1.16, "r²SCAN": 0.96}}, "passivated": "No deep level was found."}, "agreement_of_the_functionals": {"spread_of_the_binding_energy_at_mid-gap": "0.14 eV, or 3% of HSE06's binding energy", "all_give_the_reaction_with_the_elements_one_sign": true, "all_give_one_effect_on_the_gap": true}, "bare_at_mid-gap_in_HSE06": [{"charge": "0", "net_spin_moment_mu_B": 1, "atoms": [{"atom": "Si122", "bonds_angstrom": {"O228": 1.623, "O189": 1.63, "Si113": 2.337}, "bond_angles_degrees": [111.4, 112.2, 114.5], "iao_charge": 1.03, "iao_charge_in_the_clean_stack": 1.2}], "largest_move_of_a_host_atom_angstrom": {"within 5 Å": 0.04, "beyond": 0.02}, "hirshfeld_spins": {"Si122": 0.56, "Si113": 0.13}, "hyperfine_couplings_MHz": [{"atom": "Si122", "isotope": "Si-29", "isotropic": -709.2, "principal_values": [-823.1, -655.8, -648.6]}, {"atom": "Si113", "isotope": "Si-29", "isotropic": -157.4, "principal_values": [-186.9, -146.4, -138.8]}, {"atom": "O189", "isotope": "O-17", "isotropic": -50.6, "principal_values": [-64.8, -44.1, -42.9]}, {"atom": "O228", "isotope": "O-17", "isotropic": -46.8, "principal_values": [-63.7, -39.0, -37.7]}], "localised_orbitals": [{"eV": -0.23, "spin": "up", "filling": 1.0, "share_on_the_near_atoms": 0.67, "largest_shares": {"Si122": 0.37, "Si113": 0.14}}], "included_correction_for_periodic_images_eV": 0.0}], "passivated_in_HSE06": [{"charge": "0", "net_spin_moment_mu_B": 0, "atoms": [{"atom": "N232", "bonds_angstrom": {"H234": 1.009, "H233": 1.012, "Si122": 1.706}, "bond_angles_degrees": [109.0, 112.3, 113.0], "iao_charge": -0.94}, {"atom": "H233", "bonds_angstrom": {"N232": 1.012}, "iao_charge": 0.31}, {"atom": "H234", "bonds_angstrom": {"N232": 1.009}, "iao_charge": 0.3}, {"atom": "Si122", "bonds_angstrom": {"O228": 1.613, "O189": 1.621, "N232": 1.706, "Si113": 2.324}, "bond_angles_degrees": [100.4, 107.0, 107.5, 112.2, 114.0, 114.4], "iao_charge": 1.45, "iao_charge_in_the_clean_stack": 1.2}], "new_bonds_angstrom": {"Si122–N232": 1.71, "N232–H233": 1.01, "N232–H234": 1.01}, "largest_move_of_a_host_atom_angstrom": {"within 5 Å": 0.1, "beyond": 0.06}, "included_correction_for_periodic_images_eV": 0.0, "near_atoms_angstrom": {"N232": [-0.13, -0.01, 0.29], "H234": [-0.61, 0.85, 0.09], "H233": [-0.7, -0.79, 0.0], "Si122": [1.44, -0.05, -0.39], "O228": [2.2, 1.28, 0.1], "O189": [2.15, -1.43, 0.1], "Si113": [0.91, 0.01, -2.65], "O193": [-1.27, 2.22, -1.35], "O202": [-0.61, -1.89, 2.21], "O205": [-1.14, -2.47, -1.49], "Si130": [-1.63, -0.69, 2.6], "O175": [-2.75, -0.74, 1.41], "O163": [-1.36, 0.91, 2.83], "Si118": [-0.36, 2.02, -2.72], "Si117": [-0.24, -2.03, -2.83], "O207": [-3.13, 1.74, 0.39], "Si142": [-3.66, 0.21, 0.45], "Si155": [-2.39, 2.93, -0.43], "O176": [-3.69, -0.31, -1.07], "Si154": [2.89, 2.68, -0.31], "Si157": [3.04, -2.65, -0.46], "O166": [-1.59, -3.82, 0.63], "O177": [-1.74, 3.93, 0.65]}}], "hydrogen's_vibrations_in_r²SCAN": {"charge": "0", "stretches_with_only_that_bond's_atoms_moving_per_cm": [{"bond": "N232–H234", "length_angstrom": 1.011, "with_H": {"harmonic": 3565, "anharmonic_fundamental": 3419}, "with_D": {"harmonic": 2605, "anharmonic_fundamental": 2527}}]}, "higher_forms_with_the_passivant": {"charge 0": {"HSE06": [{"eV_higher": 0.06, "net_spin_moment_mu_B": 0, "new_bonds_angstrom": {"Si122–N232": 1.82, "Si130–N232": 1.99, "N232–H233": 1.03, "N232–H234": 1.02}}], "r²SCAN": [{"eV_higher": 0.09, "net_spin_moment_mu_B": 0, "new_bonds_angstrom": {"Si122–N232": 1.82, "Si130–N232": 1.99, "N232–H233": 1.03, "N232–H234": 1.02}}]}}, "run_times": ["r²SCAN relaxation in our DFT code, 8 runs (230 to 231 atoms): 51 to 164 s each on 16 vCPUs (AMD EPYC).", "search of the defect's forms with the learned potential PET-MAD, 3 runs (230 to 233 atoms): 288 to 598 s each on 16 vCPUs (AMD EPYC, Intel Xeon).", "r²SCAN single point with a search for lower states in our DFT code, 4 runs (230 to 231 atoms): 101 to 208 s each on 16 vCPUs (AMD EPYC).", "r²SCAN rough single points on the proposed forms in our DFT code, 5 runs (230 to 233 atoms): 63 to 152 s each on 16 vCPUs (AMD EPYC, AMD EPYC 9755, Intel Xeon, Intel Xeon Platinum 8488C).", "HSE06 relaxation in our DFT code (231 atoms): 279 s on 16 vCPUs (AMD EPYC).", "HSE06 single point with a search for lower states in our DFT code, 4 runs (230 to 231 atoms): 31 to 48 s each on one H200.", "HSE06 relaxation in our DFT code, 4 runs (230 atoms): 14 to 27 s each on one H200.", "HISS single point with a search for lower states in our DFT code, 4 runs (230 to 231 atoms): 48 to 81 s each on one H200.", "TASK single point with a search for lower states in our DFT code, 4 runs (230 to 231 atoms): 124 to 234 s each on 16 vCPUs (AMD EPYC).", "r²SCAN relaxation in our DFT code, 8 runs (233 atoms): 12 to 15 s each on one H100.", "relaxations with a learned potential, and not DFT, 2 runs (233 atoms): 9 to 10 s each on one shared H100.", "r²SCAN single point with a search for lower states in our DFT code (233 atoms): 11 s on one H100.", "HSE06 relaxation in our DFT code, 2 runs (233 atoms): 15 to 17 s each on one H100.", "HSE06 single point with a search for lower states in our DFT code (233 atoms): 36 s on one H100.", "HISS single point with a search for lower states in our DFT code (233 atoms): 49 s on one H100.", "r²SCAN displacements of hydrogen in our DFT code (233 atoms): 418 s on 16 vCPUs (AMD EPYC 9755)."]}